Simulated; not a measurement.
{"material": "amorphous Ta₄₆Ti₃₁Pb₂₃ oxide", "nominal_atomic_percent": {"O": 66.67, "Pb": 7.67, "Ta": 15.33, "Ti": 10.33}, "how_its_cells_were_made": "The learned potential PET-MAD-S 1.6 cooled 6 melts of about 102 atoms (starting temperature 4000 to 4400 K) at 89 to 97 K/ps, with its pressure corrected to DFT's, to 45% of their starting temperature, and then to 300 K in a few ps. VASP, in r²SCAN+rVV10 without spin, then relaxed each glass's atoms and volume at 0 K. Springs kept the hot anions from pairing. So fast a quench leaves more disorder than a real glass has, and the composition may really crystallise or unmix.", "cell": "Number 5 of 6. One cell's values scatter about the glass's.", "atoms_in_the_cell": {"O": 68, "Pb": 8, "Ta": 16, "Ti": 10}, "structure": {"method": "A learned potential's quench, last relaxed in r²SCAN+rVV10 by our DFT code.", "cubic_cell_side_angstrom": 11.399, "positions_angstrom": {"O": [[3.91, 3.05, 8.7], [9.27, 4.57, 9.48], [7.22, 10.98, 2.23], [1.62, 9.98, 1.6], [0.39, 2.87, 0.83], [7.4, 4.27, 7.78], [2.67, 2.56, 10.88], [10.21, 8.57, 2.11], [0.93, 7.77, 3.44], [0.5, 2.63, 3.63], [9.92, 5.53, 6.88], [5.21, 3.14, 6.05], [1.99, 0.63, 4.16], [7.61, 1.88, 11.25], [4.9, 7.92, 5.93], [6.14, 8.19, 11.02], [11.08, 11.38, 2.55], [0.08, 10.21, 5.06], [7.27, 6.28, 6.15], [4.15, 0.26, 8.02], [5.11, 4.55, 3.42], [3.34, 5.62, 10.31], [10.89, 10.89, 8.27], [9.68, 3.74, 2.17], [0.9, 4.2, 7.16], [8.69, 0.39, 6.57], [0.05, 1.26, 6.27], [8.68, 6.45, 11.26], [9.54, 10.66, 0.49], [6.74, 1.19, 4.65], [3.65, 6.67, 3.59], [6.5, 10.58, 9.65], [2.14, 4.66, 2.2], [4.58, 3.77, 0.86], [8.87, 0.65, 9.28], [8.86, 9.19, 9.66], [7.29, 6.76, 8.96], [4.28, 8.91, 2.14], [10.94, 5.8, 1.43], [6.51, 1.85, 8.13], [9.89, 7.64, 4.9], [8.71, 6.35, 2.75], [9.27, 2.85, 6.65], [10.83, 2.56, 8.81], [1.8, 1.47, 8.86], [6.52, 2.33, 2.32], [3.18, 11.08, 10.75], [11.37, 6.5, 8.87], [3.18, 8.41, 11.09], [11.32, 0.71, 10.7], [0.06, 9.31, 10.89], [11.3, 5.31, 3.99], [5.85, 4.29, 9.87], [4.81, 7.58, 8.87], [7.68, 3.63, 4.77], [2.98, 9.24, 4.71], [1.04, 7.59, 6.25], [9.64, 1.34, 4.17], [4.63, 6.41, 1.01], [6.84, 8.85, 7.61], [4.36, 0.04, 1.74], [7.45, 4.44, 0.55], [6.36, 7.89, 3.56], [4.96, 5.39, 7.39], [0.68, 4.33, 10.05], [5.23, 1.66, 10.54], [5.32, 10.29, 4.27], [4.46, 1.81, 3.75]], "Pb": [[10.32, 7.97, 7.14], [9.09, 1.27, 1.73], [7.53, 8.52, 1.76], [0.96, 6.66, 10.94], [2.69, 1.78, 2.26], [5.89, 10.83, 6.66], [1.77, 5.62, 5.46], [2.11, 2.25, 6.69]], "Ta": [[5.54, 3.68, 7.89], [6.99, 0.96, 9.7], [4.62, 8.29, 3.96], [0.21, 4.01, 2.42], [8.33, 4.76, 6.27], [0.18, 0.57, 4.34], [5.85, 7.14, 7.3], [5.74, 0.24, 3.08], [5.79, 3.07, 4.24], [0.75, 2.38, 10.4], [10.09, 1.13, 7.67], [3.58, 1.04, 9.56], [10.99, 4.71, 8.47], [10.26, 10.49, 10.08], [10.54, 7.03, 3.36], [3.29, 9.91, 0.91]], "Ti": [[6.31, 3.01, 0.64], [7.8, 5.38, 10.1], [3.98, 3.99, 10.5], [1.3, 8.82, 4.88], [9.05, 5.32, 1.36], [4.51, 7.27, 10.7], [8.43, 1.75, 5.33], [11.06, 9.93, 1.37], [7.12, 8.71, 9.48], [3.88, 5.41, 2.26]]}}, "density": {"method": "The volume that VASP's r²SCAN+rVV10 gave after the learned potential's quench.", "known_error": "It was 4% from the measured density (root mean square) in 45 oxide glasses and dense films.", "g_per_cm3": 6.86}, "thermal_conductivity": {"method": "Calculated by the harmonic theory of Allen and Feldman, in r²SCAN+rVV10 without spin, by our plane-wave PAW DFT code. That relaxed the cell's atoms again at its volume, to 0.003 eV/Å, and found its force constants by perturbation theory, at 500 eV and Γ. They were interpolated to 4×4×4 wavevectors, with the long-ranged forces of the Born charges. A mode's diffusivity sums its couplings to the others by the heat flux, and we gave that sum's delta function a Gaussian's standard deviation of 1 meV, which is four spacings of the lower half of the modes. The modes have Bose–Einstein statistics, and the structure is frozen at every temperature. Anharmonicity, the long free paths of sound waves, any electrons' heat and a film's interfaces are left out.", "known_error": "It usually reads low, and it failed its check on films. For about 55 bulk oxide glasses at room temperature, it gave a median 0.8 of the measured value, and 0.65 to 1.1 for eight in ten. About a quarter of those were measured as diffusivities, which we multiplied by our own heat capacities. For 19 oxide and nitride films the median was 0.8 too, but that range was 0.5 to 1.6, and it predicted the changes between one laboratory's films no better than assuming none. In–Zn and In–Ga–Zn oxides read 0.45 to 0.75, and no oxide of Hf or Zr could be checked. Other temperatures are nearly unchecked, and the cold values can be much lower still, as Si₃N₄'s was at 100 K.", "at_300_k_w_per_m_k": 0.611, "along_x_y_and_z_at_300_k_w_per_m_k": [0.562, 0.646, 0.626], "by_temperature_w_per_m_k": {"100 K": 0.312, "150 K": 0.424, "200 K": 0.506, "250 K": 0.567, "300 K": 0.611, "400 K": 0.669, "500 K": 0.703, "600 K": 0.723}}, "dielectric_response": {"method": "Perturbation theory in r²SCAN+rVV10 by our DFT code, on a shifted 2×2×2 mesh, with the ions' part from the harmonic modes at Γ. One soft mode can dominate that part in a cell.", "known_error": "These weren't themselves checked against measurements. In 356 oxide cells both constants were a median 2% above those of a method in VASP, whose static constant erred by about 25% against measured oxides. That one was 1.6 to 1.8 times too high for five of nine films with much La or Zr, and only 0.4 to 0.6 of the four highest measured constants, those of Nb₂O₅, SrTa₂O₆, LaLuO₃ and a bismuth borate.", "electronic_dielectric_constant": 4.55, "static_dielectric_constant": 23.3, "mean_born_charges_e": {"O": -2.56, "Pb": 3.26, "Ta": 6.31, "Ti": 4.73}}, "run_times": ["r²SCAN+rVV10 relaxation, perturbation theory with a field and Allen–Feldman sums in our DFT code (102 atoms): 678 s on 16 vCPUs (AMD EPYC)."]}